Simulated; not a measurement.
{"formula": "TiAuZnAl", "space_group": "Pmmm", "property": "relaxed structure and formation energy", "method": {"name": "r²SCAN", "program": "our DFT code", "known_error": "On alloys and other crystals with few anions or none in our tests, it missed measured formation enthalpies by 0.05 eV per atom and volumes by 1.5% on average. Its competing phases and elements may have used any of our builds. Put on one zero, their energies agreed within 0.13 meV per atom in nine of ten, but about one magnetic run in fifty ended in another state."}, "notes": ["A learned potential took the relaxation's first steps, and DFT finished it. No distortion of lower symmetry was looked for, except any that an order of spins or orbitals brings, so the crystal may be unstable against one.", "The values with spin–orbit coupling rest on a further run, with no atom moved and the spins started along c. All the others leave it out. In our tests on six compounds, our DFT code and VASP differed by 0.01 eV per atom on average in the coupling's effect on the formation energy.", "The hull is built from a list of measured and predicted phases of these elements, in the same method. Most of those were relaxed by a learned potential and then loosely by DFT, which in a few left the potential's cell as it was.", "In our tests the cohesive energies of 22 transition metals missed by 0.4 eV per atom on average, and a compound carries its elements' errors in proportion.", "The states at the Fermi level are averaged over about 0.1 eV.", "Our list of phases has no other structure of this formula, so none was compared."], "caution": "Some of these results are doubtful; see the notes after them.", "structure": {"cell": {"a": 3.897, "b": 4, "c": 4.011}, "sites": [["Ti", "1a", 0, 0, 0], ["Au", "1g", 0, 0.5, 0.5], ["Zn", "1f", 0.5, 0.5, 0], ["Al", "1d", 0.5, 0, 0.5]], "relaxed_in": "r²SCAN", "before_relaxation": {"source": "a calculated one from the Alexandria database", "space_group": "Pmmm", "cell": {"a": 3.908, "b": 4.037, "c": 4.049}, "sites": [["Ti", "1a", 0, 0, 0], ["Au", "1g", 0, 0.5, 0.5], ["Zn", "1f", 0.5, 0.5, 0], ["Al", "1d", 0.5, 0, 0.5]]}}, "values": {"formation_energy_eV_per_atom": -0.413, "energy_above_hull_meV_per_atom": 28, "cohesive_energy_eV_per_atom": 3.71, "band_gap_eV": 0.0, "states_at_fermi_level_per_eV_per_atom": 0.47, "unenhanced_sommerfeld_coefficient_mJ_per_K2_per_mol_of_atoms": 1.12, "density_g_per_cm3": 8.96, "volume_Å3_per_atom": 15.63, "magnetic_order": "antiferromagnetic", "kind_of_order_is_decided_in_this_method": true, "net_moment_μB_per_formula_unit": 0.0, "formation_energy_with_spin_orbit_eV_per_atom": -0.433, "band_gap_with_spin_orbit_eV": 0.0, "states_at_fermi_level_with_spin_orbit_per_eV_per_atom": 0.49, "dimensions_of_bonding": 3, "is_polar": false, "nearest_neighbours_Å": {"Au–Al": 2.79, "Ti–Zn": 2.79}, "neighbours": {"Ti": "4 Zn at 2.79 Å, 4 Al at 2.80 Å and 4 Au at 2.83 Å [cuboctahedron]", "Au": "4 Al at 2.79 Å, 4 Zn at 2.80 Å and 4 Ti at 2.83 Å [cuboctahedron]", "Zn": "4 Ti at 2.79 Å, 4 Au at 2.80 Å and 4 Al at 2.83 Å [cuboctahedron]", "Al": "4 Au at 2.79 Å, 4 Ti at 2.80 Å and 4 Zn at 2.83 Å [cuboctahedron]"}, "shortest_distances_of_other_pairs_Å": {"Ti–Ti": 3.9, "Au–Au": 3.9, "Zn–Zn": 3.9, "Al–Al": 3.9}, "lowest_mixture_of_other_formulas": [{"formula": "TiAuAl", "space_group": "P6_3/mmc", "share_of_atoms": 0.6, "formation_energy_eV_per_atom": -0.555, "structure_is_from": "the Materials Project"}, {"formula": "AuZn3", "space_group": "Pm-3n", "share_of_atoms": 0.2, "formation_energy_eV_per_atom": -0.18, "structure_is_from": "the Materials Project"}, {"formula": "TiZn2Al", "space_group": "P4/mmm", "share_of_atoms": 0.2, "formation_energy_eV_per_atom": -0.357, "structure_is_from": "Alexandria"}], "energy_above_that_mixture_meV_per_atom": 28}, "notes_on_the_results": {"notes": ["The formation energy is relative to ω-Ti (lower in r²SCAN than its usual form), fcc Au, hcp Zn and fcc Al.", "Only some starts reach its moments, and DFT often gives such a metal moments that the real one lacks, so this one's may not be real."]}, "run_times": {"relaxation_and_ground_state": ["The learned potential PET-MAD, first guess at the structure, which DFT may not use (4 atoms): 11 s on 4 vCPUs (AMD EPYC).", "Our DFT code, r²SCAN single point, 17 runs: from 6 s (4 atoms, 490 k-points, light settings) to 18 s (8 atoms, 252 k-points, spin-polarised, light settings) on 4 vCPUs (AMD EPYC), summing to 3.1 min.", "Our DFT code, r²SCAN single point (8 atoms, 1,690 k-points, spin-polarised): 19 s on 16 vCPUs (AMD EPYC).", "Our DFT code, r²SCAN relaxation, 2 runs (4 atoms, 588 k-points, 5 steps): 12 to 14 s each on 4 vCPUs (AMD EPYC).", "Our DFT code, r²SCAN relaxation, 2 runs: 14 s (4 atoms, 3,380 k-points, 6 steps) and 37 s (8 atoms, 1,690 k-points, spin-polarised, 5 steps) on 16 vCPUs (AMD EPYC).", "Our DFT code, r²SCAN single point with band energies (8 atoms, 1,690 k-points, bands at 296 k-points, spin-polarised): 25 s on 16 vCPUs (AMD EPYC).", "Our DFT code, r²SCAN single point with density of states (8 atoms, 144 k-points, 1,152-point k-mesh for the density of states, spin-polarised): 15 s on 16 vCPUs (AMD EPYC).", "Our DFT code, r²SCAN+SOC single point with density of states (8 atoms, 144 k-points, 1,152-point k-mesh for the density of states): 27 s on 16 vCPUs (AMD EPYC).", "Together these used 52 vCPU-minutes."]}}